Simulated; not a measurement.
{"formula": "Mn3NpO6F2", "space_group": "C2/m", "property": "magnetic ground state among collinear orders", "method": {"name": "r²SCAN+U (U = 1.7 eV on Mn and 1 eV on Np)", "program": "dft", "known_error": "On oxides and halides with a U in our tests, it told rightly whether a magnet has a net moment or is an antiferromagnet in 158 of 184, missed measured ordered moments by 0.3 μB on average, and gave an order to 10 of 11 that really have none."}, "notes": ["The moments are spins alone, and a site's is that within a sphere whose radius is about 0.4 of its atom's shortest bond.", "A label such as Mn1 counts that element's sites, in the structure's order.", "The values with spin–orbit coupling rest on a further run, with no atom moved and the spins started along c. All the others leave it out. A small change in an actinide's spin doesn't show that the coupling matters little.", "The moments on neptunium are the spins alone, without the orbital moment, which opposes the spin and is usually as large or larger. The real moments on neptunium, and their order, may be quite different, or they may vanish.", "In our tests on oxides, the gap in r²SCAN with a U missed measured ones by 0.5 eV on average, and was about as often too wide as too narrow."], "caution": "Some of these results are doubtful; see the notes after them.", "values": {"magnetic_order": "ferromagnetic", "kind_of_order_is_decided_in_this_method": true, "net_moment_μB_per_formula_unit": 14.0, "magnetisation_T": 1.1, "site_moments_μB": {"Mn1": 4.2, "Mn2": 3.4, "Np": 1.35, "O1": -0.09, "O2": -0.09, "F": 0.1}, "with_spin_orbit": {"sizes_of_spin_moments_μB": {"Mn": {"from": 3.4, "to": 4.2}, "Np": 1.23}, "net_spin_moment_μB_per_formula_unit": 13.92}, "without_it_on_the_same_k_points": {"sizes_of_spin_moments_μB": {"Mn": {"from": 3.4, "to": 4.2}, "Np": 1.35}, "net_spin_moment_μB_per_formula_unit": 14.0}, "list_of_orders": [{"order": "parallel spins", "energy_meV_per_magnetic_atom": 0}, {"order": "spins opposed in none of the Mn2–Mn2 pairs at 3.07 Å, none of the Mn2–Np pairs at 3.07 Å, half of the Mn1–Mn2 pairs at 3.69 Å and half at 3.95 Å", "energy_meV_per_magnetic_atom": 8.5}, {"order": "spins opposed in none of the Mn2–Mn2 pairs at 3.07 Å, 1/4 of the Mn2–Np pairs at 3.07 Å, none of the Mn1–Mn2 pairs at 3.69 Å and half at 3.95 Å", "energy_meV_per_magnetic_atom": 9.6}, {"order": "spins opposed in all of the Mn2–Mn2 pairs at 3.07 Å, half of the Mn2–Np pairs at 3.07 Å, half of the Mn1–Mn2 pairs at 3.69 Å and half at 3.95 Å", "energy_meV_per_magnetic_atom": 28}, {"order": "Mn opposed to Np (spins opposed in none of the Mn2–Mn2 pairs at 3.07 Å, all of the Mn2–Np pairs at 3.07 Å, none of the Mn1–Mn2 pairs at 3.69 Å and none at 3.95 Å) (0.7 μB on Np)", "energy_meV_per_magnetic_atom": 43}]}, "structure": {"cell": {"a": 10.635, "b": 6.139, "c": 4.554, "beta": 94.79}, "sites": [["Mn", "2a", 0, 0, 0], ["Mn", "4f", 0.25, 0.25, 0.5], ["Np", "2d", 0, 0.5, 0.5], ["O", "4i", 0.3116, 0, 0.2998], ["O", "8j", 0.0852, 0.2577, 0.2766], ["F", "4i", 0.164, 0, 0.7595]], "relaxed_in": "r²SCAN+U (U = 1.7 eV on Mn and 1 eV on Np)", "starting_structure": "a calculated one from the Alexandria database"}, "ground_state": {"method": "r²SCAN+U", "program": "dft", "energy_above_hull_meV_per_atom": 98}, "notes_on_the_results": {"notes": ["By their coarse meshes of k-points, the list's energies can be several meV off.", "This is the lowest state found from 21 collinear starts. The list's distances and energies, per Mn or Np atom, are from rougher runs with fewer k-points, on the structure relaxed from parallel spins. With the two compared states relaxed and with the full k-points, the best other state lies 7.2 meV per Mn or Np atom higher. The gap depends on the magnetic order: on the k-points of the final runs in r²SCAN+U, an order with opposed spins at +7.2 meV per Mn or Np atom has a gap about 0.4 eV wider than the given order's. The list leaves out further states, from +14.3 up.", "The electrons with a U may settle in several states, and this is the lowest that a search found in this cell."]}}